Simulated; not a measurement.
{"title": "Selective deposition: binding and first reactions of SiH₃(NiPr₂) [(diisopropylamino)silane] on amorphous Si₃N₄ with 4.3 NH₂ and 4.3 NH per nm²", "notation": "A star marks what is bound to the surface. NiPr₂ is diisopropylamido.", "series": [{"series": "Selective deposition: SiH₃(NiPr₂) [(diisopropylamino)silane] on each surface", "what_changes": "the surface"}, {"series": "Selective deposition: each precursor on amorphous Si₃N₄ with 4.3 NH₂ and 4.3 NH per nm²", "what_changes": "the precursor"}], "method": {"slab": "The slab was cut from a glass that learned NEP potentials quenched from the melt, and that r²SCAN+rVV10 relaxed to zero stress. Its lower part is held, and the cut bonds there are capped with H. The learned PET-MAD-S 1.6 annealed both the glass and the slab's top, and r²SCAN+rVV10 then chose among several forms. For this record DFT relaxed all but the 39 held atoms of the slab's 105 (Si₃₁N₄₆H₂₈), in a periodic cell of 10.73 by 10.87 Å at 87° (1.16 nm²) that is 30 Å high.", "dft": "Plane-wave PAW DFT, with a cutoff of 510 eV (around which the plane waves fade out), the Γ point alone, Gaussian smearing of 0.01 eV and a dipole correction. Each gas is one molecule in a box, at the same cutoff. Structures were converged on r²SCAN+rVV10's own forces, to 0.03 eV/Å unless a doubt says otherwise, by our optimiser, in which a learned potential only chooses the next point. Each energy is then a single point with a search for lower electronic states, magnetic ones included. The values in HSE06-D3(BJ), optB88-vdW, rev-vdW-DF2 and ωB97M-V are such single points on r²SCAN+rVV10's structures, and not those methods' own minima or saddles.", "search_for_poses": "Poses of the whole molecule were proposed by the learned potential PET-MAD-S 1.6.0 and another learned potential, from 240 starts and by brief heating. DFT relaxed 7 of the lowest. The bound state is the lowest that stayed whole, of those and of the reactions' own starts, and a lower one may exist.", "search_for_reactions": "The sorts of reaction were chosen by rule, from the molecule's groups and the face's sites. Each was searched with the potential PET-MAD (PET-MAD-S 1.6, learned from r²SCAN without spin), with D3(BJ) added, from many docked starts at a few sites of each kind and from the lowest poses, by climbing from half-made bonds and by driving them. A second search with a learned potential proposed further paths. DFT followed the likeliest paths of the likeliest sorts, going by their tops and by how firmly their products are held. A product is its own path's, and a lower one may lie at another site. A saddle has a negative curvature in DFT, and was followed down on both sides. No barrier was searched for between the gas, the bound state and a path's own start. A lower path, or another reaction altogether, may exist.", "warnings": "The optimiser's points go through the program's interface for dynamics, which can warn of a trajectory's energy whenever the search jumps to an unrelated structure. A real change of electronic state at a given structure shows against its single point, and is then listed as a doubt.", "states": "All of these are r²SCAN+rVV10's, unless a key names another method. An atom's number is its place in the cell, and a bonded neighbour is any atom within about 1.3 times the sum of the covalent radii, which at a saddle can be a mere contact. Energies count from the surface before the step, with any arriving gas far away. An imaginary wavenumber is from DFT's curvature along a direction that the optimiser's model gave, so its size is a lower limit. A slab's gap and edges are those of the whole thin slab at its k-points, surface states and underside included, so they aren't the material's own. Where a molecule has no bound empty level, its LUMO is a state of its box. The dipole is the whole cell's, and is positive where its positive end is on top. Lists of vibrations hold the other atoms still, and so can give a smaller imaginary one. Positions are those of the molecule and the atoms that hold it, with the vacuum along +z."}, "known_errors": ["This method's transition states missed our check against measurements: r²SCAN+rVV10 put 18 of 19, mostly of small molecules on silicon and metals, lower against the gas than experiments do, and was off by 0.38 eV on average (76% of their mean size, or 3.7 decades in a rate at 250 °C), and rev-vdW-DF2 by 0.30 eV (59%). A second check judged r²SCAN+rVV10's mean errors by pass marks that we fixed beforehand. Its measurements are mostly of small molecules, and its desorptions mostly of weakly bound ones, near 200 K. The 55 free-energy barriers to desorption from metals were 22% off, mostly too high, which passes, but is no better than guessing one value for all (rev-vdW-DF2 was 30% off, mostly too low, and misses). Without Au and Ag r²SCAN+rVV10's error is 32%, which would miss. The 31 on bare oxides and graphite were 18% off, which passes (rev-vdW-DF2 was 29% off, and misses). The 20 prefactors of desorption were 1.5 decades off, mostly too high, which only just passes, but is no better than guessing one value for all. The 16 free-energy barriers to a first reaction on metals were 26% off, mostly too low, which misses (rev-vdW-DF2 was 26% off, mostly too low, and misses). The 14 free-energy barriers to a layer's decomposition on metals were 51% off, mostly too high, which misses, and is no better than guessing one value for all (rev-vdW-DF2 was 50% off, and misses). The worst was four times too high, in a perfect layer that left its fragments no free site, and 3 more layers gave no value. The 10 chances that a precursor reacts at a collision were 4.2 decades off, too high in 8, which misses, and is no better than guessing one value for all (rev-vdW-DF2 was 4.0 decades off, too high in 8, and misses). About half of those references are our estimates from the dose that saturates a face, whereas the calculation is for its best site. The 12 chances that H₂ or CH₄ reacts at a collision with a metal were 1.6 decades off, too high in 12, which passes (rev-vdW-DF2 was 1.0 decades off, too high in 10, and passes). The 43 full layers' densities were 27% off, which misses. On metals the outcome was right for 42 of 43 molecules that react on heating, and 18 of 27 that leave whole, which misses. Another 5 of its slowest cases hadn't ended. No rate was checked for a precursor of Mo, Ru or Hf, on a native oxide, or for any precursor on a layer.", "In r²SCAN+rVV10, 39 bound states moved by 0.02 eV on average (1% of the binding), and by 0.2 eV at most. The tops of 34 fastest reactions moved by 0.11 eV (11% of the barrier): four were lower by 0.1 to 0.5 eV, and three were higher, the worst by 0.8 and 1.2 eV. Once a slower reaction's top fell by 0.5 eV, which made it the fastest. Both searches share their potentials and their rules for sites, so they can miss the same path.", "Outside the rates, energies are electronic ones, extrapolated to no smearing, with no zero-point, thermal or entropy terms and no spin–orbit coupling. They hold for this slab and coverage, and the slab's size wasn't varied for this case.", "The face is one ideal slab, without steps, defects or impurities other than any that its description names, and it carries one such molecule in each cell.", "These are calculated steps on ideal slabs, and no forecast of whether or where a film grows, even where the methods agree. A rule that we built on such steps called 22 of 50 published cases of selective deposition rightly (44%), where always saying “no selectivity” gets 25.", "The Si₃N₄ slab isn't in its lowest form. The values here count from the slab as it was prepared, unless they say otherwise."], "doubts": ["This is one patch of 1.2 nm² of one glass, whose sites differ from each other and from other patches'. Its top has tetrahedra that share an edge, which may be unusually reactive."], "binding": {"value": {"quantity": "adsorption energy, which is negative where it binds. With its sign turned it's the barrier to desorption, if none lies in the way of adsorption", "eV": {"r²SCAN+rVV10": -0.68, "HSE06-D3(BJ)": -0.81, "optB88-vdW": -0.82, "rev-vdW-DF2": -0.59, "ωB97M-V": -0.78}, "agreement": "The slab's 5 methods with dispersion agree on the sign, and span 0.23 eV, or 34% of r²SCAN+rVV10's value."}, "relaxed_poses_above_the_lowest_in_r²SCAN+rVV10_eV": "0.00, 0.00, 0.05, 0.06, 0.06, 0.10, 0.12. These are the relaxations' own energies, before any search for a lower magnetic state.", "held_by": "no bond or hydrogen bond, going by distances", "shortest_distances_Å": {"its Si to the face's H": 2.71}, "states": {"the surface alone": {"bonded_neighbours_Å": {"H95": "N94 1.01", "H101": "N100 1.01"}, "bader_charges_e": {"H95": 0.39, "H101": 0.38}, "gap_eV": {"r²SCAN+rVV10": 3.77, "HSE06-D3(BJ)": 4.4}, "band_edges_from_the_vacuum_eV": {"r²SCAN+rVV10": {"highest_filled": -4.53, "lowest_empty": -0.76}, "HSE06-D3(BJ)": {"highest_filled": -5.15, "lowest_empty": -0.75}}, "dipole_e_Å": 0.48}, "the free molecule": {"bonded_neighbours_Å": {"Si106": "H108 1.48, H109 1.48, H107 1.49, N113 1.72"}, "bader_charges_e": {"Si106": 2.9}, "homo_lumo_gap_eV": {"r²SCAN+rVV10": 4.97, "HSE06-D3(BJ)": 5.33}}, "the bound molecule": {"bonded_neighbours_Å": {"H95": "N94 1.01", "H101": "N100 1.01", "Si106": "H107 1.48, H109 1.49, H108 1.50, N113 1.71"}, "bader_charges_e": {"H95": 0.39, "H101": 0.38, "Si106": 2.9, "sum over the atoms from the gas": -0.01}, "gap_eV": {"r²SCAN+rVV10": 3.75, "HSE06-D3(BJ)": 4.36}, "dipole_e_Å": 0.52}}, "vibrations": {"method": "r²SCAN+rVV10, harmonic, with imaginary wavenumbers written as negative", "moving_atoms": "C6H17NSi", "zero_point_energy_less_the_reactants_eV": 0.03, "wavenumbers_per_cm": [3102, 3100, 3098, 3093, 3089, 3086, 3079, 3075, 3021, 3014, 3012, 3009, 3008, 2990, 2228, 2184, 2129, 1502, 1498, 1493, 1489, 1485, 1482, 1473, 1466, 1425, 1399, 1398, 1384, 1379, 1376, 1347, 1338, 1222, 1194, 1173, 1149, 1144, 1130, 1038, 1006, 981, 962, 936, 933, 918, 916, 912, 881, 856, 735, 723, 639, 523, 484, 463, 385, 341, 326, 277, 274, 272, 254, 243, 221, 207, 156, 117, 75, 68, 66, 46, 42, 33, 22]}, "positions_Å": "N94 6.19 2.84 13.84; H95 5.42 2.66 14.47; N100 7.07 7.72 14.04; H101 6.34 7.06 14.28; Si106 4.81 5.22 15.55; H107 4.68 5.63 14.13; H108 4.02 3.96 15.76; H109 6.22 4.88 15.86; C110 3.64 8.91 16.21; C111 3.27 7.43 16.15; C112 2.01 7.13 16.96; N113 4.39 6.56 16.53; C114 4.94 6.75 17.89; C115 4.88 5.46 18.71; C116 6.35 7.32 17.85; H117 3.87 9.22 17.23; H118 4.50 9.12 15.58; H119 2.81 9.53 15.86; H120 3.05 7.19 15.10; H121 2.18 7.30 18.03; H122 1.70 6.09 16.83; H123 1.18 7.78 16.67; H124 4.30 7.48 18.39; H125 5.52 4.69 18.28; H126 3.86 5.08 18.76; H127 5.23 5.64 19.73; H128 6.37 8.25 17.28; H129 6.73 7.51 18.85; H130 7.03 6.61 17.36"}, "reactions": [{"sort": "exchange of its NiPr₂ with the face's N–H", "equation": "N–H* + SiH₃(NiPr₂) → N–SiH₃* + HNiPr₂", "reacting_bonds": {"where_the_path's_search_began": "at an NH bonded to two Si, with that group's own hydrogen", "bonds_to_form": ["H90–N113", "Si106–N72"], "bonds_to_break": ["N72–H90"], "bonds_free_to_break_or_stay": ["Si106–N113"]}, "outcome": "Two saddles were found on the path.", "doubts": ["Some of these results are doubtful; see the notes after them."], "values": [{"quantity": "barrier, from the bound molecule to the highest saddle", "eV": {"r²SCAN+rVV10": 1.21, "HSE06-D3(BJ)": 1.19, "optB88-vdW": 1.24, "rev-vdW-DF2": 1.17, "ωB97M-V": 1.35}, "agreement": "The slab's 5 methods with dispersion span 0.18 eV, or 15% of r²SCAN+rVV10's value."}, {"quantity": "energy of the highest saddle, from the reactants apart", "eV": {"r²SCAN+rVV10": 0.53, "HSE06-D3(BJ)": 0.37, "optB88-vdW": 0.42, "rev-vdW-DF2": 0.58, "ωB97M-V": 0.57}, "agreement": "The slab's 5 methods with dispersion agree on the sign, and span 0.21 eV, or 40% of r²SCAN+rVV10's value."}, {"quantity": "reaction energy with all the products on the surface, from the reactants apart", "eV": {"r²SCAN+rVV10": -0.91, "HSE06-D3(BJ)": -1.07, "optB88-vdW": -1.05, "rev-vdW-DF2": -0.82, "ωB97M-V": -0.99}, "agreement": "The slab's 5 methods with dispersion agree on the sign, and span 0.25 eV, or 27% of r²SCAN+rVV10's value."}, {"quantity": "reaction energy with the by-product in the gas, from the reactants apart", "eV": {"r²SCAN+rVV10": -0.5, "HSE06-D3(BJ)": -0.6, "optB88-vdW": -0.51, "rev-vdW-DF2": -0.48, "ωB97M-V": -0.51}, "agreement": "The slab's 5 methods with dispersion agree on the sign, and span 0.12 eV, or 24% of r²SCAN+rVV10's value."}, {"quantity": "desorption energy of the by-product, which includes the surface's relaxation afterwards, with no barrier searched for", "eV": {"r²SCAN+rVV10": 0.41, "HSE06-D3(BJ)": 0.47, "optB88-vdW": 0.54, "rev-vdW-DF2": 0.34, "ωB97M-V": 0.48}, "agreement": "The slab's 5 methods with dispersion agree on the sign, and span 0.20 eV, or 49% of r²SCAN+rVV10's value."}], "states": [{"state": "the path's start", "is": "a minimum", "energy_eV": -0.56, "lengths_Å": {"H90–N113": 2.55, "Si106–N72": 3.28, "N72–H90": 1.01, "Si106–N113": 1.72}, "bonded_neighbours_Å": {"N72": "H90 1.01, Si69 1.74, Si59 1.75", "H90": "N72 1.01", "Si106": "H109 1.48, H107 1.49, H108 1.49, N113 1.72", "N113": "C114 1.47, C111 1.48, Si106 1.72"}, "bader_charges_e": {"N72": -1.97, "H90": 0.38, "Si106": 2.9, "N113": -1.55, "sum over the atoms from the gas": -0.01}, "gap_eV": {"r²SCAN+rVV10": 3.72, "HSE06-D3(BJ)": 4.31}, "dipole_e_Å": 0.51}, {"state": "saddle 1", "is": "a saddle", "energy_eV": 0.31, "lengths_Å": {"H90–N113": 2.19, "Si106–N72": 2.03, "N72–H90": 1.02, "Si106–N113": 1.81}, "angles_deg": {"N72–H90–N113": 99, "Si106–N113–H90": 74, "H90–N72–Si106": 100, "N113–Si106–N72": 83}, "imaginary_wavenumber_per_cm": 89, "bonded_neighbours_Å": {"N72": "H90 1.02, Si69 1.81, Si59 1.82, Si106 2.03", "H90": "N72 1.02", "Si106": "H108 1.50, H107 1.53, H109 1.54, N113 1.81, N72 2.03", "N113": "C114 1.47, C111 1.47, Si106 1.81"}, "bader_charges_e": {"N72": -2.0, "H90": 0.41, "Si106": 2.94, "N113": -1.44}, "gap_eV": {"r²SCAN+rVV10": 3.06, "HSE06-D3(BJ)": 3.88}, "dipole_e_Å": -0.06}, {"state": "intermediate 1", "is": "a minimum", "energy_eV": 0.27, "lengths_Å": {"H90–N113": 2.19, "Si106–N72": 1.91, "N72–H90": 1.02, "Si106–N113": 1.84}}, {"state": "saddle 2", "is": "a saddle", "energy_eV": 0.53, "lengths_Å": {"H90–N113": 1.44, "Si106–N72": 1.86, "N72–H90": 1.18, "Si106–N113": 2.01}, "angles_deg": {"N72–H90–N113": 133, "Si106–N113–H90": 69, "H90–N72–Si106": 79, "N113–Si106–N72": 77}, "imaginary_wavenumber_per_cm": 963, "bonded_neighbours_Å": {"N72": "H90 1.18, Si69 1.80, Si59 1.81, Si106 1.86", "H90": "N72 1.18", "Si106": "H108 1.50, H107 1.50, H109 1.55, N72 1.86, N113 2.01", "N113": "C114 1.47, C111 1.48, Si106 2.01"}, "bader_charges_e": {"N72": -2.2, "H90": 0.48, "Si106": 2.92, "N113": -1.32}, "gap_eV": {"r²SCAN+rVV10": 3.55, "HSE06-D3(BJ)": 4.24}, "dipole_e_Å": 0.13}, {"state": "the path's end", "is": "a minimum", "energy_eV": -0.91, "lengths_Å": {"H90–N113": 1.02, "Si106–N72": 1.7, "N72–H90": 3.59, "Si106–N113": 3.53}, "bonded_neighbours_Å": {"N72": "Si106 1.70, Si69 1.75, Si59 1.77", "H90": "N113 1.02", "Si106": "H107 1.48, H108 1.49, H109 1.50, N72 1.70", "N113": "H90 1.02, C111 1.47, C114 1.47"}, "bader_charges_e": {"N72": -2.4, "H90": 0.37, "Si106": 2.92, "N113": -1.04}, "gap_eV": {"r²SCAN+rVV10": 3.88, "HSE06-D3(BJ)": 4.63}, "dipole_e_Å": 0.23}, {"state": "the surface after the step", "is": "a minimum", "lengths_Å": {"Si106–N72": 1.7}, "bonded_neighbours_Å": {"N72": "Si106 1.70, Si69 1.75, Si59 1.77", "Si106": "H107 1.49, H108 1.49, H109 1.50, N72 1.70"}, "bader_charges_e": {"N72": -2.4, "Si106": 2.92}, "gap_eV": {"r²SCAN+rVV10": 3.84, "HSE06-D3(BJ)": 4.54}, "band_edges_from_the_vacuum_eV": {"r²SCAN+rVV10": {"highest_filled": -4.83, "lowest_empty": -0.99}, "HSE06-D3(BJ)": {"highest_filled": -5.44, "lowest_empty": -0.9}}, "dipole_e_Å": 0.29}, {"state": "the leaving gas", "is": "a molecule of C₆H₁₅N", "lengths_Å": {"H90–N113": 1.02}, "bonded_neighbours_Å": {"H90": "N113 1.02", "N113": "H90 1.02, C111 1.46, C114 1.46"}, "bader_charges_e": {"H90": 0.33, "N113": -1.04}, "homo_lumo_gap_eV": {"r²SCAN+rVV10": 5.03, "HSE06-D3(BJ)": 5.46}}], "vibrations_at_its_top": {"method": "r²SCAN+rVV10, harmonic, with imaginary wavenumbers written as negative", "moving_atoms": "C6H18N2Si", "zero_point_energy_less_the_reactants_eV": -0.06, "wavenumbers_per_cm": [3141, 3113, 3107, 3098, 3089, 3085, 3084, 3071, 3023, 3018, 3017, 3004, 2948, 2941, 2120, 2096, 1854, 1841, 1508, 1504, 1498, 1490, 1483, 1477, 1476, 1471, 1437, 1412, 1398, 1395, 1377, 1375, 1365, 1335, 1330, 1199, 1190, 1180, 1169, 1142, 1134, 1110, 1083, 1019, 963, 942, 934, 920, 917, 908, 885, 852, 789, 749, 710, 593, 579, 543, 492, 460, 419, 406, 400, 347, 320, 317, 274, 254, 244, 239, 226, 193, 174, 139, 118, 95, 81, 70, 37, 29, -948]}, "positions_Å": {"saddle 2": "Si59 -0.10 8.56 12.37; Si69 2.15 9.37 12.80; N72 0.88 8.70 13.89; H90 1.12 7.82 14.64; Si106 0.16 9.39 15.47; H107 0.93 10.25 16.43; H108 -1.14 8.78 15.89; H109 -0.50 10.59 14.75; C110 3.55 6.99 15.89; C111 2.59 8.08 16.35; C112 2.90 8.48 17.80; N113 1.17 7.76 16.08; C114 0.55 6.73 16.93; C115 -0.01 7.24 18.26; C116 -0.59 6.02 16.18; H117 3.37 6.05 16.40; H118 3.46 6.81 14.81; H119 4.58 7.29 16.10; H120 2.80 8.97 15.74; H121 2.85 7.62 18.46; H122 2.22 9.25 18.16; H123 3.92 8.87 17.85; H124 1.32 5.97 17.15; H125 -0.74 8.03 18.08; H126 0.76 7.64 18.92; H127 -0.52 6.43 18.79; H128 -0.33 5.79 15.15; H129 -0.85 5.08 16.69; H130 -1.49 6.64 16.17", "the surface after the step": "Si59 -0.10 8.58 12.39; Si69 2.14 9.37 12.82; N72 0.86 8.76 13.86; Si106 0.47 8.74 15.50; H107 1.67 8.57 16.36; H108 -0.48 7.63 15.80; H109 -0.22 9.99 15.96"}, "notes_on_the_results": {"doubts": ["Another proposed path, which might be lower, came to nothing in DFT. It reacted in another way first."]}}, {"sort": "exchange of its H with the face's N–H", "equation": "N–H* + SiH₃(NiPr₂) → N–SiH₂(NiPr₂)* + H₂", "reacting_bonds": {"where_the_path's_search_began": "at an NH₂ bonded to one Si, whose proton is passed on by an NH₂ bonded to one Si", "bonds_to_form": ["H104–H107", "Si106–N97", "H99–N103"], "bonds_to_break": ["N103–H104", "Si106–H107", "N97–H99"]}, "outcome": "Two saddles were found on the path. The product has a lower form, which DFT relaxed from another start, and the way to it wasn't calculated. DFT relaxed another start at this site to a minimum with the by-product still adsorbed, and that gives the products on the surface. No way to it was joined. The by-product was then taken away and the rest relaxed by DFT, with no saddle for its leaving searched for.", "doubts": ["Some of these results are doubtful; see the notes after them."], "values": [{"quantity": "barrier, from the bound molecule to the highest saddle", "eV": {"r²SCAN+rVV10": 1.32, "HSE06-D3(BJ)": 1.33, "optB88-vdW": 1.4, "rev-vdW-DF2": 1.28, "ωB97M-V": 1.56}, "agreement": "The slab's 5 methods with dispersion span 0.28 eV, or 21% of r²SCAN+rVV10's value."}, {"quantity": "energy of the highest saddle, from the reactants apart", "eV": {"r²SCAN+rVV10": 0.64, "HSE06-D3(BJ)": 0.52, "optB88-vdW": 0.58, "rev-vdW-DF2": 0.68, "ωB97M-V": 0.78}, "agreement": "The slab's 5 methods with dispersion agree on the sign, and span 0.26 eV, or 41% of r²SCAN+rVV10's value."}, {"quantity": "reaction energy with all the products on the surface, from the reactants apart", "eV": {"r²SCAN+rVV10": -1.01, "HSE06-D3(BJ)": -1.13, "optB88-vdW": -1.2, "rev-vdW-DF2": -0.96, "ωB97M-V": -1.12}, "agreement": "The slab's 5 methods with dispersion agree on the sign, and span 0.24 eV, or 24% of r²SCAN+rVV10's value."}, {"quantity": "reaction energy with the by-product in the gas, from the reactants apart", "eV": {"r²SCAN+rVV10": -0.91, "HSE06-D3(BJ)": -1.01, "optB88-vdW": -1.06, "rev-vdW-DF2": -0.85, "ωB97M-V": -1.0}, "agreement": "The slab's 5 methods with dispersion agree on the sign, and span 0.21 eV, or 23% of r²SCAN+rVV10's value."}, {"quantity": "the same, with the product in its settled form", "eV": {"r²SCAN+rVV10": -1.09, "HSE06-D3(BJ)": -1.17, "optB88-vdW": -1.25, "rev-vdW-DF2": -1.03, "ωB97M-V": -1.18}, "agreement": "The slab's 5 methods with dispersion agree on the sign, and span 0.22 eV, or 20% of r²SCAN+rVV10's value."}, {"quantity": "desorption energy of the by-product, which includes the surface's relaxation afterwards, with no barrier searched for", "eV": {"r²SCAN+rVV10": 0.1, "HSE06-D3(BJ)": 0.13, "optB88-vdW": 0.14, "rev-vdW-DF2": 0.11, "ωB97M-V": 0.12}, "agreement": "The slab's 5 methods with dispersion agree on the sign, and span 0.04 eV, about a value near zero."}], "notes": ["Where two minima follow each other on the path, the saddle between them wasn't located. They can differ in conformation or in bonding."], "states": [{"state": "saddle 1", "is": "a saddle", "energy_eV": 0.64, "lengths_Å": {"H104–H107": 2.7, "Si106–N97": 1.89, "H99–N103": 1.23, "N103–H104": 1.02, "Si106–H107": 1.56, "N97–H99": 1.45}, "angles_deg": {"N103–H104–H107": 101, "Si106–H107–H104": 107, "H107–Si106–N97": 87, "H99–N97–Si106": 104, "H104–N103–H99": 105, "N97–H99–N103": 166}, "imaginary_wavenumber_per_cm": 837, "bonded_neighbours_Å": {"N97": "H98 1.02, Si63 1.76, Si106 1.89", "H99": "N103 1.23", "N103": "H105 1.01, H104 1.02, H99 1.23, Si71 1.81", "H104": "N103 1.02", "Si106": "H108 1.54, H109 1.56, H107 1.56, N113 1.77, N97 1.89", "H107": "Si106 1.56"}, "bader_charges_e": {"N97": -1.84, "H99": 0.51, "N103": -1.45, "H104": 0.43, "Si106": 2.98, "H107": -0.73}, "gap_eV": {"r²SCAN+rVV10": 3.3, "HSE06-D3(BJ)": 3.96}, "dipole_e_Å": 0.06}, {"state": "the settled product", "bonded_neighbours_Å": {"N97": "H98 1.02, Si106 1.72, Si63 1.73", "H99": "N103 1.01", "N103": "H105 1.01, H99 1.01, Si71 1.72", "Si106": "H109 1.49, H108 1.50, N97 1.72, N113 1.72"}, "bader_charges_e": {"N97": -1.99, "H99": 0.38, "N103": -1.54, "Si106": 3.02}, "gap_eV": {"r²SCAN+rVV10": 3.84, "HSE06-D3(BJ)": 4.42}, "dipole_e_Å": 0.49}, {"state": "the products together on the surface", "bonded_neighbours_Å": {"N97": "H98 1.01, Si106 1.72, Si63 1.74", "H99": "N103 1.01", "N103": "H105 1.01, H99 1.01, Si71 1.73", "H104": "H107 0.75", "Si106": "H109 1.48, H108 1.49, N113 1.72, N97 1.72", "H107": "H104 0.75"}, "bader_charges_e": {"N97": -1.98, "H99": 0.38, "N103": -1.54, "H104": 0.03, "Si106": 3.02, "H107": -0.04}, "gap_eV": {"r²SCAN+rVV10": 3.85, "HSE06-D3(BJ)": 4.43}, "dipole_e_Å": 0.51}, {"state": "the product without its by-product", "bonded_neighbours_Å": {"N97": "H98 1.01, Si106 1.72, Si63 1.74", "H99": "N103 1.01", "N103": "H105 1.01, H99 1.01, Si71 1.73", "Si106": "H109 1.48, H108 1.49, N97 1.72, N113 1.72"}, "bader_charges_e": {"N97": -1.98, "H99": 0.38, "N103": -1.53, "Si106": 3.02}, "gap_eV": {"r²SCAN+rVV10": 3.77, "HSE06-D3(BJ)": 4.36}, "dipole_e_Å": 0.52}], "notes_on_the_results": {"doubts": ["Another proposed path, which might be lower, came to nothing in DFT. The path has a hump, at which no saddle was found."]}}], "rates": {"about": "Rates are by transition-state theory, from each named method's energies on r²SCAN+rVV10's structures, with a value for each temperature. The spread is the range of the methods' logarithms. rev-vdW-DF2 and optB88-vdW are close kin, so their agreement shows little. Gases are ideal, with their translation, rigid rotation, symmetry number and spin. Calculated vibrations are r²SCAN+rVV10's harmonic ones, of the whole molecule and of the surface's light atoms that it engages. A small imaginary one counts as real, and any under 50 cm⁻¹ is raised to that. Every site is taken to cover 0.2 nm², to match the calculated one, to ignore its neighbours and to trap each molecule that strikes it while it's empty. Desorption follows from that by detailed balance. “At once” marks a constant over kT/h, about 10¹³ s⁻¹, where this theory fails and no spread is given. A reaction's rate is how fast an unreacted site is converted for good, if that were its only reaction. A product can fall back until its by-product leaves, or until a further step uses it up, which is assumed to take a second. Only the time that a site spends unreacted is counted, so a rate can exceed that step's. The rate includes the wait for a molecule, so it can't exceed the collisions, and methods that all reach that limit may still differ on the barrier. Tunnelling, other conformers and a weakly bound molecule's free gliding are left out, so the spread isn't the whole error. These are single steps on an ideal face, and not rates of growth.", "celsius": [150, 250, 350, 450], "gas_pressure_Pa": 10, "log10_collisions_with_a_site_per_second": [4.3, 4.3, 4.3, 4.2], "the_whole_molecule": {"vibrations": "calculated", "entropy_of_adsorption_J_per_mol_K_at_250_C_and_1_bar": -185, "desorption": {"log10_prefactor_per_second_at_250_C": 17.8, "arrhenius_activation_energy_eV_at_250_C": {"r²SCAN+rVV10": 0.57, "optB88-vdW": 0.7, "HSE06-D3(BJ)": 0.7, "ωB97M-V": 0.67}, "log10_rate_constant_per_second": {"r²SCAN+rVV10": [11.0, 12.3, "at once", "at once"], "rev-vdW-DF2": [12.0, "at once", "at once", "at once"], "optB88-vdW": [9.4, 11.0, 12.1, 12.8], "HSE06-D3(BJ)": [9.4, 11.0, 12.1, 12.8], "ωB97M-V": [9.8, 11.3, 12.3, 13.1], "spread": [2.6, null, null, null]}}, "log10_share_of_sites_taken_if_it_did_not_react": {"r²SCAN+rVV10": [-6.6, -8.0, -8.9, -9.5], "rev-vdW-DF2": [-7.7, -8.8, -9.6, -10.1], "optB88-vdW": [-5.0, -6.7, -7.8, -8.6], "HSE06-D3(BJ)": [-5.0, -6.7, -7.8, -8.6], "ωB97M-V": [-5.4, -7.0, -8.1, -8.8], "spread": [2.7, 2.1, 1.8, 1.5]}}, "reactions": [{"equation": "N–H* + SiH₃(NiPr₂) → N–SiH₃* + HNiPr₂", "vibrations": "calculated", "over_its_transition_state_from_the_bound_molecule": {"log10_prefactor_per_second_at_250_C": 11.4, "arrhenius_activation_energy_eV_at_250_C": {"r²SCAN+rVV10": 1.1, "rev-vdW-DF2": 1.06, "optB88-vdW": 1.13, "HSE06-D3(BJ)": 1.08, "ωB97M-V": 1.25}, "log10_rate_constant_per_second": {"r²SCAN+rVV10": [-1.7, 0.8, 2.5, 3.8], "rev-vdW-DF2": [-1.3, 1.2, 2.8, 4.0], "optB88-vdW": [-2.0, 0.5, 2.3, 3.5], "HSE06-D3(BJ)": [-1.4, 1.0, 2.7, 3.9], "ωB97M-V": [-3.4, -0.6, 1.3, 2.7], "spread": [2.1, 1.8, 1.5, 1.3]}}, "log10_reverse_rate_constant_per_second": {"r²SCAN+rVV10": [-4.8, -1.8, 0.2, 1.7], "rev-vdW-DF2": [-4.4, -1.5, 0.5, 1.9], "optB88-vdW": [-5.2, -2.2, -0.1, 1.4], "HSE06-D3(BJ)": [-4.9, -1.9, 0.1, 1.6], "ωB97M-V": [-6.4, -3.1, -0.8, 0.8], "spread": [2.0, 1.6, 1.3, 1.1]}, "desorption_of_its_by_product": {"log10_rate_constant_per_second": {"r²SCAN+rVV10": ["at once", "at once", "at once", "at once"], "rev-vdW-DF2": ["at once", "at once", "at once", "at once"], "optB88-vdW": [12.4, "at once", "at once", "at once"], "HSE06-D3(BJ)": ["at once", "at once", "at once", "at once"], "ωB97M-V": ["at once", "at once", "at once", "at once"]}}, "log10_chance_that_a_colliding_molecule_reacts_before_it_leaves": {"r²SCAN+rVV10": [-12.6, -11.4, -10.6, -10.0], "rev-vdW-DF2": [-13.3, -12.0, -11.1, -10.4], "optB88-vdW": [-11.4, -10.4, -9.8, -9.3], "HSE06-D3(BJ)": [-10.8, -10.0, -9.4, -8.9], "ωB97M-V": [-13.2, -11.9, -11.0, -10.3], "spread": [2.5, 2.0, 1.7, 1.5]}, "log10_rate_per_site_per_second_if_it_were_the_only_reaction": {"r²SCAN+rVV10": [-8.3, -7.1, -6.3, -5.8], "rev-vdW-DF2": [-8.9, -7.7, -6.8, -6.1], "optB88-vdW": [-7.0, -6.1, -5.5, -5.0], "HSE06-D3(BJ)": [-6.5, -5.7, -5.1, -4.7], "ωB97M-V": [-8.9, -7.6, -6.7, -6.1], "spread": [2.4, 2.0, 1.7, 1.4]}}, {"equation": "N–H* + SiH₃(NiPr₂) → N–SiH₂(NiPr₂)* + H₂", "vibrations": "calculated", "over_its_transition_state_from_the_bound_molecule": {"log10_prefactor_per_second_at_250_C": 10.6, "log10_rate_constant_per_second": {"r²SCAN+rVV10": [-3.7, -1.0, 0.9, 2.2], "rev-vdW-DF2": [-3.1, -0.5, 1.3, 2.6], "optB88-vdW": [-4.6, -1.7, 0.3, 1.7], "HSE06-D3(BJ)": [-3.8, -1.1, 0.8, 2.2], "ωB97M-V": [-6.5, -3.2, -1.0, 0.6], "spread": [3.4, 2.7, 2.3, 2.0]}}, "log10_rate_per_site_per_second_if_it_were_the_only_reaction": {"r²SCAN+rVV10": [-10.3, -9.0, -8.0, -7.3], "rev-vdW-DF2": [-10.8, -9.3, -8.3, -7.6], "optB88-vdW": [-9.6, -8.4, -7.5, -6.9], "HSE06-D3(BJ)": [-8.9, -7.8, -7.0, -6.4], "ωB97M-V": [-11.9, -10.2, -9.1, -8.2], "spread": [3.0, 2.4, 2.1, 1.8]}}]}, "run_times": ["placing of the adsorbate's starts, by geometry alone: 7 s on 4 vCPUs (Intel Xeon).", "relaxations with a learned potential, and not DFT, 2 runs (130 atoms): 2 to 38 s each on one shared H100.", "anneals by molecular dynamics, and relaxations with a learned potential, and not DFT, 3 runs (108 to 130 atoms): 30 to 67 s each on one shared H100.", "search for poses with the learned potential PET-MAD-S 1.6.0 and D3 (130 atoms): 1,912 s on 16 vCPUs (AMD EPYC).", "r²SCAN+rVV10 relaxation, with the learned potential PET-MAD choosing the steps, 19 runs (105 to 130 atoms): 30 to 184 s each on 16 vCPUs (AMD EPYC, Intel Xeon).", "r²SCAN+rVV10 single point, with a search for lower electronic states, 25 runs (105 to 130 atoms): 34 to 159 s each on 16 vCPUs (AMD EPYC, Intel Xeon).", "r²SCAN+rVV10 relaxation of a molecule in the DFT code, with the learned potential PET-MAD choosing the steps, 3 runs (2 to 25 atoms): 55 to 105 s each on 8 vCPUs (Intel Xeon).", "r²SCAN+rVV10 single point of a molecule in the DFT code, with a search for lower electronic states, 3 runs (2 to 25 atoms): 66 to 144 s each on 8 vCPUs (Intel Xeon).", "search for the step's paths with the learned potential PET-MAD and D3(BJ), 2 runs (130 atoms): 4,125 to 6,454 s each on 16 vCPUs (AMD EPYC, Intel Xeon).", "first guesses at the step's saddles with the learned potential PET-MAD and D3(BJ), 2 runs (130 atoms): 385 to 763 s each on 16 vCPUs (AMD EPYC, Intel Xeon).", "searches for saddles and their ends with a learned potential, and not DFT, 6 runs (130 atoms): 18 to 193 s each on one shared H100.", "turning groups about their bonds, with no energies, 2 runs: 3 s each on 4 vCPUs (AMD EPYC).", "checks of the proposed structures with the learned potential PET-MAD and D3(BJ), 2 runs (130 atoms): 248 to 710 s each on 8 vCPUs (AMD EPYC).", "r²SCAN+rVV10 search for saddles and their ends in the DFT code, with the learned potential PET-MAD choosing the steps, 2 runs (130 atoms): 5,626 to 7,463 s each on 32 vCPUs (Intel Xeon).", "rev-vdW-DF2 single point of a molecule in the DFT code, with a search for lower electronic states, 3 runs (2 to 25 atoms): 47 to 133 s each on 8 vCPUs (Intel Xeon).", "optB88-vdW single point of a molecule in the DFT code, with a search for lower electronic states, 3 runs (2 to 25 atoms): 49 to 126 s each on 8 vCPUs (Intel Xeon).", "HSE06-D3(BJ) single point of a molecule in the DFT code, with a search for lower electronic states, 2 runs (22 to 25 atoms): 25 to 31 s each on 16 vCPUs (AMD EPYC).", "ωB97M-V single point of a molecule in the DFT code, with a search for lower electronic states, 2 runs (22 to 25 atoms): 52 to 137 s each on 16 vCPUs (AMD EPYC, Intel Xeon).", "rev-vdW-DF2 single point, with a search for lower electronic states, 6 runs (105 to 130 atoms): 24 to 60 s each on 16 vCPUs (AMD EPYC, Intel Xeon).", "optB88-vdW single point, with a search for lower electronic states, 6 runs (105 to 130 atoms): 27 to 88 s each on 16 vCPUs (AMD EPYC, Intel Xeon).", "HSE06-D3(BJ) single point, with a search for lower electronic states (105 atoms): 12 s on one H200.", "ωB97M-V single point, with a search for lower electronic states (105 atoms): 26 s on one H200.", "rev-vdW-DF2 single points on 5 structures in the DFT code, with a search for lower electronic states, 2 runs (130 atoms): 219 to 255 s each on 16 vCPUs (Intel Xeon).", "optB88-vdW single points on 5 structures in the DFT code, with a search for lower electronic states, 2 runs (130 atoms): 181 to 505 s each on 16 vCPUs (AMD EPYC, Intel Xeon).", "HSE06-D3(BJ) single points on 5 structures in the DFT code, with a search for lower electronic states, 2 runs (130 atoms): 608 to 912 s each on 16 vCPUs (AMD EPYC, Intel Xeon).", "ωB97M-V single points on 5 structures in the DFT code, with a search for lower electronic states, 2 runs (130 atoms): 3,236 to 4,707 s each on 16 vCPUs (AMD EPYC, Intel Xeon).", "HSE06-D3(BJ) single point, with a search for lower electronic states, 5 runs (128 to 130 atoms): 100 to 404 s each on 16 vCPUs (AMD EPYC, Intel Xeon).", "ωB97M-V single point, with a search for lower electronic states, 5 runs (128 to 130 atoms): 335 to 1,218 s each on 16 vCPUs (AMD EPYC, Intel Xeon).", "HSE06-D3(BJ) single point of a molecule in the DFT code, with a search for lower electronic states (2 atoms): 52 s on 8 vCPUs (Intel Xeon).", "ωB97M-V single point of a molecule in the DFT code, with a search for lower electronic states (2 atoms): 136 s on 8 vCPUs (Intel Xeon).", "r²SCAN+rVV10 force constants by finite differences in the DFT code, 18 runs (105 to 130 atoms): 79 to 2,594 s each on 16 vCPUs (AMD EPYC, Intel Xeon).", "r²SCAN+rVV10 force constants by finite differences in the DFT code, 3 runs (2 to 25 atoms): 20 to 1,204 s each on 8 vCPUs (AMD EPYC)."]}